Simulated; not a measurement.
{"material": "amorphous SiO₂/largely crystalline HfO₂ with an oxide layer of 75% Ti and 25% Yb", "family": "dipole layers between amorphous silica and largely crystalline hafnia", "design": {"dopant": "Ti", "codopant": "Yb", "share": 25}, "added_cations_1e14_per_cm2": {"Ti": 5.44, "Yb": 1.81}, "method": "Learned potentials made this structure. NEP89 quenched the two films, and PET-MAD relaxed them, and then, with every mass set to 25 u, melted the middle of the stack at 5000 K, held it at 3200 K for 4.5 ps, cooled it to 1400 K in 9 ps and then to 100 K, and relaxed it. r²SCAN in VASP at 420 eV (PAW, Γ point, dipole correction) then relaxed it for up to 12 steps, towards 0.12 eV/Å. Atoms tagged 0 stayed where the potentials put them, and those tagged 2 moved as one body. A threshold shift is the vacuum step of a blank, which is the same stack with a layer of HfO₂, less this stack's. The learned potential is poor for open 4f shells, so it melted Lu in place of Yb, and only the DFT relaxation tells the two apart. There Yb is trivalent, with its 4f electrons held in the core, so their levels are left out of the gap. Our DFT code has no PAW file of Eu, Gd or Yb with 4f in the core, so VASP calculated these cells. The undoped ones are our DFT code's.", "check_against_measurements": "This method missed its check: for six elements, differences between mean shifts were 0.32 V off, where 0.25 was allowed and predicting no change gives 0.44. That supports a large change's direction, and not its size. The other quantities are unchecked. Measured with Ti alone, in other stacks: about +0.25 V for 1 nm of its oxide (Maeng et al., Applied Physics Letters 96, 082905, 2010). No measured shift was compared for Yb.", "limits": "There is no silicon channel, gate metal or fixed charge, and the layer was put at the interface by hand. The potentials have no explicit long-range electrostatics. PET-MAD's energies favour large dipoles more than r²SCAN's do, so it probably exaggerates differences between layers. The slab's free faces can set its gap. The melt's height is fixed by an assumed volume for each oxide, which the added thickness mostly repeats.", "note": "This is one small glass. Its step scatters from glass to glass by 0.6 to 1.2 V, depending on the layer, so only the mean of many is a prediction. A state's shares are of its weight inside VASP's PAW spheres, and another division would give other shares.", "zero_of_the_shifts": "The blank only adds HfO₂ to HfO₂, which should shift nothing, yet its vacuum step lies 0.26 ± 0.05 V from that of the stack with no layer, for an unknown cause. So the zero of these shifts is unsure by about that much, and those from the blank were mostly more negative than the measured ones. This layer's mean shift is negative from the blank and positive from the stack with no layer, so the calculation doesn't show which way it moves a threshold.", "threshold_shift_of_all_cells_V": {"mean": -0.087, "standard_error": 0.07, "cells": 126, "mean_from_the_stack_with_no_layer": 0.182}, "r2SCAN": {"vacuum_step_hafnia_less_silica_eV": -1.573, "slab_gap_eV": 3.04, "highest_filled_state_shares": {"O": 0.92, "Si": 0.0, "Hf": 0.02, "Yb": 0.04, "Ti": 0.01}, "lowest_empty_state_shares": {"O": 0.08, "Si": 0.0, "Hf": 0.03, "Yb": 0.0, "Ti": 0.88}, "threshold_shift_V": 0.023, "largest_force_left_eV_per_angstrom": 0.112, "dopants": {"Ti": {"effective_coordination_number": 4.44, "oxygen_bond_angstrom": 1.912, "share_of_its_oxygens_on_Si": 0.22, "share_of_its_oxygens_on_Hf": 0.57}, "Yb": {"effective_coordination_number": 3.86, "oxygen_bond_angstrom": 2.129, "share_of_its_oxygens_on_Si": 0.44, "share_of_its_oxygens_on_Hf": 0.44}}, "Si_O_Si_bridges": 43, "oxygens_on_one_Si": 10, "O_O_bonds": 0}, "structure_from_the_learned_potentials": {"cell_angstrom": [10.5, 10.5, 29.0], "elements": "O O Si O O O O O O O Si O O O Si Si O O Si Si O O Si Si O O Si O Si Si O Si Si Si Si Si O Si Si O Si O Si O O O O O Si O O O O O O Si O O O O O O O Si O O Si O O O O O Hf O O Hf O O O O O Hf Hf Hf O Hf O O O O Hf O O O Hf O O Hf Hf O O O O O O O Hf O O O Hf Hf Hf O O O O O O O O Hf O O O Hf Hf Hf O Hf O Hf O O Hf O O O O Hf Hf Hf O O O O O O Yb Ti Ti Ti Ti O O O O O O Ti O O O O Ti Yb O", "tags": "01011101001011010000100101111100011100000000010100001111011111011111100021121221221111222221221111221121121221112112212122112112122221121122122111111111111111111111111", "positions_angstrom": [[8.918, 8.432, 8.363], [2.125, 6.656, 16.367], [9.775, 1.052, 7.129], [7.709, 10.063, 9.9], [9.951, 9.009, 10.566], [5.381, 0.67, 10.977], [4.837, 8.443, 7.961], [10.283, 7.333, 12.565], [6.283, 1.078, 8.577], [0.777, 1.049, 6.542], [6.894, 7.574, 13.103], [5.702, 6.305, 5.533], [2.57, 0.602, 11.62], [4.902, 6.712, 9.965], [7.134, 6.383, 6.405], [2.68, 8.201, 16.387], [3.78, 4.45, 5.278], [2.109, 9.531, 5.417], [1.842, 8.138, 6.259], [5.511, 2.351, 7.931], [7.845, 8.193, 11.964], [2.535, 3.349, 7.232], [4.111, 5.93, 5.928], [8.333, 4.892, 10.348], [6.579, 3.515, 7.708], [2.078, 6.44, 13.749], [1.608, 1.782, 11.077], [4.024, 4.971, 11.705], [9.291, 7.713, 11.349], [9.197, 9.801, 9.347], [4.159, 5.885, 7.552], [8.142, 3.76, 7.431], [2.794, 3.078, 8.801], [9.099, 2.388, 11.788], [2.5, 4.539, 11.233], [0.704, 6.075, 13.058], [8.94, 2.442, 6.83], [2.239, 0.499, 6.115], [9.228, 8.556, 6.772], [8.087, 7.658, 6.003], [5.133, 6.892, 8.396], [8.111, 5.044, 6.406], [3.501, 2.99, 5.967], [4.367, 2.756, 9.0], [4.866, 2.257, 6.457], [0.014, 1.662, 11.304], [2.849, 6.98, 5.61], [6.717, 5.012, 10.765], [3.508, 9.333, 8.29], [3.264, 0.193, 7.396], [6.653, 6.576, 7.947], [2.259, 8.384, 7.828], [8.971, 6.394, 10.426], [1.217, 5.408, 11.651], [2.217, 3.072, 11.86], [3.975, 10.36, 11.261], [0.204, 7.961, 6.315], [2.495, 4.449, 9.616], [7.762, 1.855, 10.946], [5.591, 6.772, 12.513], [4.335, 9.546, 12.614], [10.08, 10.2, 14.772], [8.663, 4.085, 8.942], [6.765, 0.844, 10.147], [3.593, 9.594, 9.874], [9.088, 3.983, 11.447], [5.353, 5.799, 11.217], [1.895, 1.927, 9.472], [3.556, 8.356, 15.029], [9.102, 10.183, 6.52], [2.8, 1.732, 5.184], [9.939, 0.973, 8.749], [10.35, 8.04, 23.389], [4.98, 10.481, 20.225], [9.891, 2.23, 18.771], [6.85, 2.792, 23.391], [1.689, 5.172, 20.182], [1.603, 4.086, 23.763], [3.35, 1.317, 22.002], [8.708, 7.797, 19.798], [10.348, 9.292, 21.805], [3.35, 2.791, 23.389], [5.18, 1.289, 18.528], [1.694, 6.455, 18.469], [3.427, 8.032, 17.874], [8.87, 6.416, 18.097], [8.6, 1.647, 23.816], [3.35, 6.568, 22.004], [6.851, 6.567, 22.003], [8.598, 9.336, 23.763], [8.6, 5.455, 22.29], [1.553, 10.468, 20.065], [10.351, 6.57, 22.0], [1.599, 1.645, 23.814], [10.071, 8.957, 16.219], [8.95, 7.115, 16.071], [3.415, 2.575, 17.984], [8.516, 0.827, 18.093], [3.35, 8.041, 23.39], [5.1, 1.645, 23.815], [5.034, 2.687, 19.975], [7.227, 4.073, 14.919], [10.35, 1.318, 22.003], [7.169, 2.349, 18.64], [1.705, 7.923, 19.872], [5.101, 6.895, 23.815], [5.129, 6.49, 18.182], [6.849, 9.291, 21.807], [10.349, 4.042, 21.809], [10.335, 10.3, 17.959], [6.944, 8.896, 19.739], [10.415, 9.097, 19.672], [6.851, 8.04, 23.39], [8.183, 9.582, 16.679], [3.337, 0.201, 18.24], [5.096, 4.086, 23.764], [8.597, 4.087, 23.765], [8.561, 4.92, 19.929], [6.85, 1.318, 22.003], [5.47, 2.248, 16.61], [8.602, 6.895, 23.816], [5.1, 0.205, 22.29], [5.109, 7.941, 19.716], [6.683, 10.38, 18.443], [3.35, 4.041, 21.805], [3.389, 3.888, 19.661], [6.695, 3.952, 19.717], [1.599, 0.206, 22.288], [8.442, 1.973, 16.361], [5.1, 5.456, 22.291], [5.099, 9.335, 23.764], [8.599, 0.206, 22.29], [6.85, 4.04, 21.807], [5.122, 5.259, 20.167], [3.375, 9.223, 19.674], [1.598, 9.336, 23.761], [10.486, 7.701, 18.034], [3.532, 3.853, 15.211], [3.35, 9.29, 21.806], [10.35, 2.791, 23.391], [10.467, 3.822, 19.685], [1.599, 5.456, 22.291], [1.599, 6.895, 23.815], [7.713, 6.452, 13.888], [10.227, 5.193, 14.095], [3.852, 0.853, 14.832], [5.466, 9.68, 16.253], [1.566, 9.297, 16.408], [3.681, 5.944, 14.877], [3.587, 2.33, 16.008], [1.766, 1.332, 18.297], [6.678, 8.469, 16.178], [8.648, 5.438, 15.023], [0.119, 5.2, 18.231], [3.402, 5.335, 18.232], [9.091, 2.2, 13.361], [1.71, 2.669, 19.688], [8.532, 4.759, 16.852], [5.345, 6.831, 16.194], [7.132, 3.378, 16.515], [6.992, 7.525, 18.009], [6.252, 4.752, 17.92], [8.669, 10.379, 20.098], [1.542, 1.819, 16.527], [4.579, 9.767, 14.44], [10.096, 1.674, 15.046], [6.41, 8.676, 14.211]]}, "structure_after_r2SCAN": {"cell_angstrom": [10.5, 10.5, 29.0], "elements": "O O Si O O O O O O O Si O O O Si Si O O Si Si O O Si Si O O Si O Si Si O Si Si Si Si Si O Si Si O Si O Si O O O O O Si O O O O O O Si O O O O O O O Si O O Si O O O O O Hf O O Hf O O O O O Hf Hf Hf O Hf O O O O Hf O O O Hf O O Hf Hf O O O O O O O Hf O O O Hf Hf Hf O O O O O O O O Hf O O O Hf Hf Hf O Hf O Hf O O Hf O O O O Hf Hf Hf O O O O O O Yb Ti Ti Ti Ti O O O O O O Ti O O O O Ti Yb O", "tags": "01011101001011010000100101111100011100000000010100001111011111011111100021121221221111222221221111221121121221112112212122112112122221121122122111111111111111111111111", "positions_angstrom": [[8.918, 8.432, 8.363], [2.371, 6.59, 16.272], [9.775, 1.052, 7.129], [7.727, 10.074, 9.904], [9.995, 9.012, 10.542], [5.385, 0.683, 10.966], [4.837, 8.443, 7.961], [10.349, 7.344, 12.547], [6.283, 1.078, 8.577], [0.777, 1.049, 6.542], [6.989, 7.535, 13.061], [5.702, 6.305, 5.533], [2.601, 0.605, 11.633], [4.929, 6.706, 9.975], [7.134, 6.383, 6.405], [2.899, 8.139, 16.287], [3.78, 4.45, 5.278], [2.109, 9.531, 5.417], [1.842, 8.138, 6.259], [5.511, 2.351, 7.931], [7.881, 8.132, 11.868], [2.535, 3.349, 7.232], [4.111, 5.93, 5.928], [8.387, 4.888, 10.35], [6.579, 3.515, 7.708], [2.189, 6.464, 13.683], [1.624, 1.768, 11.076], [4.072, 4.952, 11.71], [9.365, 7.696, 11.31], [9.211, 9.807, 9.344], [4.159, 5.885, 7.552], [8.142, 3.76, 7.431], [2.794, 3.078, 8.801], [9.113, 2.37, 11.783], [2.545, 4.538, 11.216], [0.801, 6.098, 13.015], [8.94, 2.442, 6.83], [2.239, 0.499, 6.115], [9.228, 8.556, 6.772], [8.087, 7.658, 6.003], [5.133, 6.892, 8.396], [8.111, 5.044, 6.406], [3.501, 2.99, 5.967], [4.367, 2.756, 9.0], [4.866, 2.257, 6.457], [0.035, 1.642, 11.311], [2.849, 6.98, 5.61], [6.775, 5.031, 10.775], [3.508, 9.333, 8.29], [3.264, 0.193, 7.396], [6.653, 6.576, 7.947], [2.259, 8.384, 7.828], [9.075, 6.365, 10.4], [1.276, 5.431, 11.606], [2.232, 3.075, 11.843], [3.996, 10.351, 11.253], [0.204, 7.961, 6.315], [2.528, 4.457, 9.604], [7.767, 1.861, 10.952], [5.643, 6.716, 12.56], [4.408, 9.486, 12.553], [10.292, 10.204, 14.711], [8.663, 4.085, 8.942], [6.774, 0.849, 10.144], [3.584, 9.597, 9.87], [9.13, 3.965, 11.445], [5.399, 5.788, 11.215], [1.9, 1.926, 9.474], [3.762, 8.307, 14.924], [9.102, 10.183, 6.52], [2.8, 1.732, 5.184], [9.939, 0.973, 8.749], [10.59, 7.979, 23.246], [5.21, 10.433, 20.095], [10.09, 2.19, 18.684], [7.09, 2.731, 23.249], [1.912, 5.128, 20.055], [1.843, 4.024, 23.621], [3.59, 1.256, 21.859], [8.941, 7.759, 19.672], [10.589, 9.23, 21.663], [3.59, 2.73, 23.247], [5.405, 1.241, 18.418], [1.911, 6.405, 18.347], [3.667, 7.994, 17.761], [9.109, 6.381, 17.991], [8.84, 1.585, 23.673], [3.59, 6.507, 21.861], [7.091, 6.506, 21.861], [8.839, 9.274, 23.621], [8.841, 5.394, 22.148], [1.781, 10.423, 19.94], [10.591, 6.508, 21.857], [1.839, 1.583, 23.671], [10.292, 8.935, 16.127], [9.203, 7.067, 15.99], [3.646, 2.531, 17.892], [8.738, 0.79, 17.99], [3.59, 7.98, 23.248], [5.34, 1.584, 23.672], [5.266, 2.652, 19.842], [7.403, 4.043, 14.833], [10.59, 1.257, 21.86], [7.386, 2.302, 18.517], [1.947, 7.886, 19.736], [5.341, 6.834, 23.673], [5.344, 6.441, 18.063], [7.089, 9.229, 21.664], [10.589, 3.981, 21.666], [10.544, 10.255, 17.845], [7.172, 8.844, 19.61], [10.65, 9.049, 19.545], [7.092, 7.979, 23.248], [8.396, 9.527, 16.589], [3.567, 0.159, 18.134], [5.336, 4.024, 23.622], [8.837, 4.026, 23.623], [8.787, 4.879, 19.805], [7.09, 1.257, 21.861], [5.673, 2.205, 16.508], [8.843, 6.833, 23.673], [5.34, 0.143, 22.148], [5.341, 7.901, 19.591], [6.911, 10.34, 18.336], [3.59, 3.98, 21.663], [3.62, 3.846, 19.542], [6.919, 3.906, 19.588], [1.839, 0.144, 22.146], [8.664, 1.922, 16.272], [5.34, 5.394, 22.149], [5.34, 9.274, 23.621], [8.839, 0.145, 22.148], [7.09, 3.979, 21.665], [5.365, 5.212, 20.048], [3.617, 9.166, 19.545], [1.838, 9.274, 23.619], [10.717, 7.66, 17.932], [3.724, 3.884, 15.131], [3.59, 9.228, 21.664], [10.59, 2.73, 23.249], [10.69, 3.786, 19.56], [1.839, 5.394, 22.149], [1.839, 6.834, 23.673], [7.851, 6.442, 13.831], [10.379, 5.152, 14.032], [4.009, 0.846, 14.748], [5.625, 9.675, 16.18], [1.778, 9.228, 16.316], [3.906, 5.962, 14.651], [3.78, 2.333, 15.916], [1.985, 1.283, 18.204], [6.866, 8.463, 16.114], [8.8, 5.402, 14.96], [0.339, 5.158, 18.111], [3.63, 5.304, 18.154], [9.115, 2.168, 13.354], [1.928, 2.647, 19.563], [8.712, 4.72, 16.78], [5.556, 6.802, 16.093], [7.324, 3.316, 16.437], [7.213, 7.463, 17.908], [6.426, 4.681, 17.804], [8.903, 10.324, 19.974], [1.762, 1.81, 16.43], [4.755, 9.759, 14.362], [10.304, 1.681, 14.941], [6.557, 8.683, 14.135]]}, "run_times": ["melt and quench of 2 cells with the learned potential PET-MAD, 64 runs (167 atoms): 2,597 to 5,814 s each on 4 vCPUs (AMD EPYC, Intel Xeon).", "r²SCAN relaxation in VASP, 128 runs (167 atoms): 1,083 to 16,173 s each on 16 vCPUs (AMD EPYC, Intel Xeon).", "HSE06 single point in VASP, 4 runs (167 atoms): 1,856 to 2,210 s each on 16 vCPUs (AMD EPYC, Intel Xeon)."]}